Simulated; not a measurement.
{"formula": "Ta5AuS", "space_group": "F-43m", "property": "Mössbauer parameters", "of": {"nucleus": "197Au"}, "method": {"name": "r²SCAN", "program": "dft", "known_error": "Those of linear gold(I) were 11 to 38% too small, and those of square-planar gold(III) up to 1.9 mm/s off, most of all where the measured one is near zero."}, "notes": ["Spin–orbit coupling is left out, which can move the gradients at and beside Ta and Au. In our tests it moved some heavy elements' by next to nothing, and Bi's in Bi₂Se₃ by over half.", "The line was fitted to shifts from −1.47 to +2.45 mm/s, so one outside that range may be further off."], "values": {"sites": {"Au": {"isomer_shift_mm_per_s": null, "quadrupole_splitting_mm_per_s": 2.53, "Vzz_1e21_V_per_m2": 23.9, "asymmetry": 0, "Vzz_axis": "along ⟨111⟩"}}}, "structure": {"cell": {"a": 12.551}, "sites": [["Ta", "16e", 0.0818, 0.0818, 0.0818], ["Ta", "16e", 0.8676, 0.8676, 0.8676], ["Ta", "24f", 0.2768, 0, 0], ["Ta", "24g", 0.0515, 0.25, 0.25], ["Au", "16e", 0.6495, 0.6495, 0.6495], ["S", "16e", 0.3808, 0.3808, 0.3808]], "relaxed_in": "r²SCAN", "starting_structure": "a calculated one from the Materials Project"}, "ground_state": {"method": "r²SCAN", "program": "dft", "energy_above_hull_meV_per_atom": 0, "magnetic_order": "none"}, "notes_on_the_results": {"notes": ["The parameters are for atoms at rest. Velocities are for the γ ray of 77.3 keV. The splitting has the sign of eQVzz, for the ground level's tabulated quadrupole moment Q of +547 mb (Stone, IAEA, INDC(NDS)-0833, 2021).", "At Au the isomer shift comes out as +5.61 mm/s.", "By Löwdin's projections in the DFT code, Au's d orbitals hold 9.44 electrons, and dxy + dx²−y² − (dxz + dyz)/2 − dz² is −0.08, with z along the axis of Vzz. These counts move charge from anions to cations, so they compare only between sites with like neighbours, and to about 0.03 electron. A positive imbalance makes Vzz more positive, but uneven p orbitals, which aren't counted, often outweigh it.", "The isomer shift is against a source in Pt, from the density at the nucleus by a straight line that is fitted to the measured shifts of 12 sites. It misses those by nearly a fifth of their range, so the shift isn't given as a value."]}, "run_times": {"this_property": ["r²SCAN single point with electric field gradients (28 atoms, 6×6×6 k-mesh): 4.7 min on 4 vCPUs (Intel Xeon).", "r²SCAN single point with electric field gradients on a coarser k-mesh as a check (28 atoms, 5×5×5 k-mesh): 53 s on 4 vCPUs (Intel Xeon).", "r²SCAN single point (28 atoms, 6×6×6 k-mesh): 26 s on 16 vCPUs (AMD EPYC).", "Together these used 29 vCPU-minutes."]}}